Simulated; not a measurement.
{"material": "amorphous Zr₀.₆La₀.₄O₁.₈ on Ga₂AsSb", "family": "amorphous insulators on silicon, germanium and other cubic channels", "design": {"channel": "Ga2AsSb", "host": "Zr", "guest": "La", "share": 0.4, "nitrogen": 0}, "what": "one periodic stack of amorphous Zr₀.₆La₀.₄O₁.₈ and Ga₂AsSb(001), with two interfaces", "formula": "Ga48La20Zr30As20O102Sb20", "method": "A stack is periodic, with two abrupt interfaces on Ga₂AsSb(001), and has no native oxide, interlayer, hydrogen or fixed charge. Both of the channel's faces end in Ga. The insulator has just enough extra anions to take the electrons of the faces' cut bonds. The channel is an unstrained, ordered cell of eight atoms, and not a random alloy. The insulator was melted and quenched between the faces by the learned potential PET-MAD, with every mass set to 25 u, under restraints that keep the channel whole, its back bonds free of anions, the anions apart and the film unpolarised. Then r²SCAN relaxed it for up to about eight steps at one k-point, with the channel's inner planes held, and lined up the two sides by the potentials at their atoms. The insulator's edges are medians over 6 cells of the glass alone, which PET-MAD quenched and r²SCAN relaxed. They are from PBE0 with 1/ε∞ of exact exchange, in one snapshot of PET-MAD's zero-point and 300 K vibrations. The channel's edges are HSE06's at r²SCAN's lattice, with the valence edge raised as spin–orbit coupling raises r²SCAN's. The code is our DFT code, but for the channel's lattice and spin–orbit shift and the glass's ε∞, which are VASP's.", "check_against_measurements": {"summary": "This method failed its check, against internal photoemission from one group on 12 channels and photoemission from seven groups on silicon. Between channels, a change in the insulator's conduction edge over the channel's valence edge was 0.68 eV off (root mean square), where 0.5 was allowed and predicting no change gives 0.70. A change of insulator was 0.69 eV off for electrons, against 0.64, and 0.87 for holes, against 0.92. Without silica, both were about twice as far off as predicting no change. Against internal photoemission, the conduction edges of insulators other than silica lay 0.5 eV too low on silicon, on average, and 0.5 eV too high on germanium. Barriers for holes were 0.7 eV too high on average, and Al₂O₃'s and HfO₂'s on silicon 0.9 to 2.3 eV too high. Nine of the alloy channels weren't compared, SiGe among them. The channel's gap, which the barrier for electrons subtracts, is unchecked, as are the density, the permittivity and the bonds.", "properties": {}}, "caveats": ["The potential feels no long-range field, and it sets where the ions near the interface end up, and so the interface's dipole. Melting eight pairs again in r²SCAN moved their mean barriers by up to 0.7 eV, and the standard errors leave that out.", "A stack has a gap if r²SCAN gives it over 0.3 eV at its one k-point. The others are averaged in, and the mean is unsound if they are the majority.", "By our own rule, a cell is partly crystallised if its cations' strongest Bragg peak is over half a perfect crystal's. Glassy ones have 0.15 to 0.4 of it, and some lie between.", "The hybrid's gaps of these glasses can miss those of real films by about 2 eV either way. Silica's is 9.9 eV against a measured 8.9 (Afanas'ev and Stesmans, 2000)."], "this_stack": {"electron_barrier_ev": 1.907, "hole_barrier_ev": 3.22, "r2scan_gap_at_one_k_point_ev": 1.293}, "mean_of_all_stacks": {"electron_barrier_ev": 2.282, "hole_barrier_ev": 2.845, "percent_with_a_gap": 90.0}, "partly_crystallised": false, "strongest_bragg_peak_of_the_cations": 0.188, "mean_atom_of_the_channel_faces": {"bonds_to_insulator_anions": 2.125, "bonds_to_insulator_cations": 0.0, "bonds_along_the_face": 0.0, "share_with_under_four_bonds": 0.0}, "largest_force_left_ev_angstrom": 0.077, "quench_ps": 14.1, "structure_from_learned_potential": {"lattice_angstrom": [[11.814, 0.0, 0.0], [0.0, 11.814, 0.0], [0.0, 0.0, 33.178]], "sites_fractional": [["Ga", 0.9967, 0.9634, 0.4417], ["Ga", 0.2776, 0.2756, 0.4447], ["Ga", 0.9741, 0.4811, 0.4691], ["Ga", 0.2707, 0.7598, 0.4424], ["Ga", 0.4641, 0.9735, 0.4421], ["Ga", 0.7644, 0.2821, 0.4446], ["Ga", 0.501, 0.4673, 0.4594], ["Ga", 0.7679, 0.7856, 0.4423], ["As", 0.1279, 0.387, 0.4075], ["Sb", 0.3652, 0.1218, 0.397], ["As", 0.1301, 0.8621, 0.397], ["Sb", 0.3929, 0.6108, 0.4045], ["As", 0.6256, 0.3796, 0.4015], ["Sb", 0.8827, 0.1263, 0.4048], ["As", 0.6239, 0.8842, 0.4011], ["Sb", 0.8791, 0.6153, 0.4062], ["Ga", 0.0186, 0.2553, 0.3596], ["Ga", 0.2336, 0.9957, 0.3535], ["Ga", 0.0051, 0.7395, 0.3565], ["Ga", 0.2418, 0.5017, 0.3586], ["Ga", 0.5122, 0.2497, 0.3568], ["Ga", 0.7434, 0.008, 0.3571], ["Ga", 0.512, 0.748, 0.3574], ["Ga", 0.7428, 0.5038, 0.3573], ["As", 0.125, 0.125, 0.3116], ["Sb", 0.375, 0.375, 0.3116], ["As", 0.125, 0.625, 0.3116], ["Sb", 0.375, 0.875, 0.3116], ["As", 0.625, 0.125, 0.3116], ["Sb", 0.875, 0.375, 0.3116], ["As", 0.625, 0.625, 0.3116], ["Sb", 0.875, 0.875, 0.3116], ["Ga", 0.0087, 0.0, 0.267], ["Ga", 0.2413, 0.25, 0.267], ["Ga", 0.0087, 0.5, 0.267], ["Ga", 0.2413, 0.75, 0.267], ["Ga", 0.5087, 0.0, 0.267], ["Ga", 0.7413, 0.25, 0.267], ["Ga", 0.5087, 0.5, 0.267], ["Ga", 0.7413, 0.75, 0.267], ["As", 0.125, 0.375, 0.2225], ["Sb", 0.375, 0.125, 0.2225], ["As", 0.125, 0.875, 0.2225], ["Sb", 0.375, 0.625, 0.2225], ["As", 0.625, 0.375, 0.2225], ["Sb", 0.875, 0.125, 0.2225], ["As", 0.625, 0.875, 0.2225], ["Sb", 0.875, 0.625, 0.2225], ["Ga", 0.0087, 0.25, 0.178], ["Ga", 0.2413, 0.0, 0.178], ["Ga", 0.0087, 0.75, 0.178], ["Ga", 0.2413, 0.5, 0.178], ["Ga", 0.5087, 0.25, 0.178], ["Ga", 0.7413, 0.0, 0.178], ["Ga", 0.5087, 0.75, 0.178], ["Ga", 0.7413, 0.5, 0.178], ["As", 0.125, 0.125, 0.1335], ["Sb", 0.375, 0.375, 0.1335], ["As", 0.125, 0.625, 0.1335], ["Sb", 0.375, 0.875, 0.1335], ["As", 0.625, 0.125, 0.1335], ["Sb", 0.875, 0.375, 0.1335], ["As", 0.625, 0.625, 0.1335], ["Sb", 0.875, 0.875, 0.1335], ["Ga", 0.0053, 0.0028, 0.0867], ["Ga", 0.2408, 0.249, 0.0909], ["Ga", 0.0011, 0.5056, 0.0902], ["Ga", 0.2447, 0.7519, 0.0884], ["Ga", 0.5061, 0.0001, 0.088], ["Ga", 0.7454, 0.2474, 0.0872], ["Ga", 0.5097, 0.5011, 0.0886], ["Ga", 0.7395, 0.7534, 0.0883], ["As", 0.1131, 0.3694, 0.0502], ["Sb", 0.3774, 0.1358, 0.0443], ["As", 0.1363, 0.885, 0.0443], ["Sb", 0.3789, 0.6271, 0.0427], ["As", 0.6345, 0.3839, 0.0441], ["Sb", 0.8666, 0.1198, 0.0372], ["As", 0.6189, 0.8721, 0.0423], ["Sb", 0.8762, 0.6334, 0.0428], ["Ga", 0.021, 0.2428, 0.0002], ["Ga", 0.2323, 0.0305, 0.999], ["Ga", 0.0271, 0.7535, 0.0036], ["Ga", 0.2186, 0.5032, 0.0115], ["Ga", 0.5227, 0.2562, 0.0026], ["Ga", 0.6998, 0.016, 0.9948], ["Ga", 0.5296, 0.7268, 0.9949], ["Ga", 0.7336, 0.5219, 0.9977], ["O", 0.0797, 0.4056, 0.6311], ["O", 0.2266, 0.9909, 0.8689], ["O", 0.9279, 0.0603, 0.8977], ["O", 0.4015, 0.523, 0.5026], ["La", 0.2437, 0.7694, 0.6061], ["La", 0.1284, 0.1379, 0.9105], ["La", 0.782, 0.3079, 0.5433], ["Zr", 0.7626, 0.213, 0.7445], ["O", 0.789, 0.8017, 0.6411], ["O", 0.1221, 0.6277, 0.9885], ["O", 0.3729, 0.3066, 0.772], ["O", 0.7346, 0.9512, 0.854], ["O", 0.2411, 0.9192, 0.6801], ["O", 0.0829, 0.5274, 0.8978], ["O", 0.0039, 0.6273, 0.6365], ["La", 0.3787, 0.2722, 0.6126], ["O", 0.1203, 0.1312, 0.9808], ["Zr", 0.0391, 0.6268, 0.7635], ["O", 0.5314, 0.6807, 0.6475], ["O", 0.7646, 0.7613, 0.9026], ["O", 0.9773, 0.3134, 0.5633], ["Zr", 0.3266, 0.8945, 0.9045], ["O", 0.0833, 0.7007, 0.7082], ["O", 0.6424, 0.8126, 0.708], ["Zr", 0.5155, 0.2148, 0.5083], ["O", 0.5354, 0.2503, 0.6614], ["O", 0.7153, 0.9525, 0.9425], ["O", 0.2613, 0.5923, 0.6513], ["Zr", 0.1932, 0.6152, 0.932], ["O", 0.4013, 0.6566, 0.7202], ["O", 0.9151, 0.1802, 0.7145], ["O", 0.3681, 0.8649, 0.4692], ["O", 0.6052, 0.6486, 0.5585], ["O", 0.3358, 0.773, 0.8554], ["Zr", 0.062, 0.0094, 0.5996], ["O", 0.2901, 0.0152, 0.9468], ["O", 0.6786, 0.7454, 0.4869], ["La", 0.9778, 0.5226, 0.5767], ["Zr", 0.552, 0.707, 0.7568], ["O", 0.6988, 0.4216, 0.8354], ["O", 0.4659, 0.3122, 0.9544], ["O", 0.6768, 0.1913, 0.8694], ["O", 0.9519, 0.3442, 0.8652], ["O", 0.1918, 0.673, 0.7839], ["Zr", 0.4461, 0.2567, 0.7177], ["Zr", 0.6875, 0.6743, 0.669], ["Zr", 0.7435, 0.6143, 0.5203], ["O", 0.6604, 0.7834, 0.7937], ["O", 0.4907, 0.9498, 0.8866], ["La", 0.5831, 0.9763, 0.7918], ["O", 0.7683, 0.2803, 0.6149], ["Zr", 0.2417, 0.5619, 0.5262], ["O", 0.0904, 0.111, 0.6474], ["Zr", 0.2481, 0.0897, 0.6839], ["O", 0.1595, 0.1376, 0.5666], ["O", 0.6531, 0.989, 0.6358], ["O", 0.6048, 0.135, 0.9797], ["Zr", 0.6523, 0.3638, 0.6451], ["O", 0.9988, 0.3106, 0.9506], ["O", 0.6456, 0.588, 0.7232], ["O", 0.455, 0.8509, 0.7644], ["Zr", 0.8579, 0.444, 0.8221], ["La", 0.994, 0.0131, 0.7499], ["La", 0.2768, 0.8152, 0.7351], ["O", 0.1454, 0.2614, 0.8131], ["Zr", 0.7284, 0.9403, 0.6875], ["O", 0.4741, 0.1361, 0.5653], ["O", 0.1542, 0.9026, 0.5624], ["O", 0.7389, 0.3352, 0.6984], ["O", 0.8522, 0.6571, 0.7015], ["Zr", 0.5036, 0.5126, 0.5546], ["O", 0.8928, 0.8604, 0.4647], ["O", 0.2143, 0.2159, 0.4918], ["Zr", 0.7744, 0.8878, 0.5864], ["La", 0.9474, 0.2668, 0.649], ["O", 0.8569, 0.573, 0.7783], ["O", 0.0899, 0.9647, 0.4867], ["O", 0.7342, 0.5149, 0.6552], ["O", 0.4685, 0.0555, 0.4906], ["O", 0.8966, 0.008, 0.5842], ["Zr", 0.9445, 0.4355, 0.9163], ["O", 0.3754, 0.0724, 0.6355], ["O", 0.488, 0.8083, 0.9493], ["O", 0.8644, 0.3664, 0.4779], ["O", 0.5633, 0.697, 0.8755], ["O", 0.8481, 0.354, 0.7672], ["O", 0.1671, 0.9418, 0.7806], ["O", 0.4146, 0.2564, 0.8784], ["Zr", 0.8793, 0.8885, 0.9167], ["Zr", 0.145, 0.4005, 0.8477], ["Zr", 0.3671, 0.3924, 0.9137], ["O", 0.2591, 0.3925, 0.5612], ["Zr", 0.9608, 0.7667, 0.6707], ["O", 0.1311, 0.6497, 0.5627], ["O", 0.8574, 0.5537, 0.8703], ["O", 0.6257, 0.918, 0.5608], ["La", 0.0544, 0.3148, 0.7506], ["O", 0.5424, 0.3405, 0.5519], ["O", 0.3749, 0.0988, 0.7287], ["Zr", 0.4984, 0.0056, 0.6016], ["O", 0.2039, 0.7801, 0.9199], ["O", 0.437, 0.4329, 0.7049], ["Zr", 0.6079, 0.84, 0.9077], ["O", 0.0446, 0.4763, 0.8023], ["O", 0.253, 0.459, 0.9603], ["O", 0.3024, 0.2573, 0.6766], ["O", 0.838, 0.7608, 0.5552], ["O", 0.4268, 0.3172, 0.4692], ["La", 0.2859, 0.1169, 0.7954], ["O", 0.6737, 0.222, 0.489], ["O", 0.4772, 0.5984, 0.7977], ["O", 0.5966, 0.2455, 0.7555], ["O", 0.6267, 0.6165, 0.9727], ["O", 0.2879, 0.4855, 0.8376], ["O", 0.7063, 0.0462, 0.7331], ["Zr", 0.804, 0.4943, 0.7212], ["O", 0.0983, 0.454, 0.5079], ["La", 0.67, 0.5424, 0.8996], ["O", 0.4997, 0.4561, 0.6194], ["O", 0.2064, 0.3152, 0.8967], ["O", 0.0517, 0.8606, 0.6306], ["O", 0.7866, 0.4909, 0.5622], ["La", 0.0231, 0.7866, 0.5153], ["O", 0.9828, 0.7694, 0.7885], ["Zr", 0.1371, 0.2939, 0.5396], ["O", 0.9176, 0.5992, 0.505], ["O", 0.1522, 0.4839, 0.7287], ["O", 0.4714, 0.1085, 0.8165], ["La", 0.821, 0.7422, 0.8297], ["Zr", 0.1056, 0.5269, 0.6706], ["La", 0.3255, 0.5022, 0.7635], ["O", 0.2001, 0.6922, 0.4872], ["O", 0.9633, 0.8361, 0.8684], ["O", 0.8985, 0.9147, 0.6996], ["La", 0.2543, 0.0212, 0.5158], ["O", 0.8026, 0.4689, 0.9495], ["O", 0.8501, 0.1249, 0.7964], ["Zr", 0.4236, 0.5638, 0.6666], ["Zr", 0.4162, 0.6243, 0.8553], ["La", 0.1392, 0.8195, 0.8354], ["O", 0.1424, 0.1356, 0.7341], ["O", 0.9557, 0.4395, 0.6984], ["La", 0.528, 0.1364, 0.912], ["O", 0.6195, 0.501, 0.4985], ["O", 0.9652, 0.8306, 0.9614], ["O", 0.3645, 0.6322, 0.566], ["O", 0.3982, 0.8881, 0.576], ["Zr", 0.8094, 0.0996, 0.8552], ["La", 0.5318, 0.3093, 0.8236], ["O", 0.345, 0.5813, 0.9099], ["O", 0.4976, 0.4647, 0.8782], ["La", 0.507, 0.797, 0.525]]}, "structure_after_r2scan": {"lattice_angstrom": [[11.814, 0.0, 0.0], [0.0, 11.814, 0.0], [0.0, 0.0, 33.178]], "sites_fractional": [["Ga", 0.993, 0.9601, 0.4401], ["Ga", 0.274, 0.2745, 0.4438], ["Ga", 0.9671, 0.4819, 0.4676], ["Ga", 0.264, 0.76, 0.4414], ["Ga", 0.4583, 0.9752, 0.4403], ["Ga", 0.7609, 0.28, 0.4439], ["Ga", 0.4982, 0.4674, 0.4593], ["Ga", 0.7618, 0.7863, 0.4408], ["As", 0.1267, 0.3879, 0.4068], ["Sb", 0.3623, 0.1235, 0.3955], ["As", 0.1264, 0.8607, 0.3955], ["Sb", 0.3914, 0.6125, 0.4048], ["As", 0.6235, 0.3784, 0.4012], ["Sb", 0.8819, 0.1266, 0.4049], ["As", 0.6203, 0.8862, 0.4], ["Sb", 0.8741, 0.6158, 0.4059], ["Ga", 0.0184, 0.255, 0.3595], ["Ga", 0.2321, 0.9945, 0.3531], ["Ga", 0.0023, 0.7366, 0.3559], ["Ga", 0.2423, 0.5021, 0.3585], ["Ga", 0.5123, 0.2493, 0.3563], ["Ga", 0.7436, 0.0089, 0.3569], ["Ga", 0.5107, 0.7469, 0.3573], ["Ga", 0.741, 0.5017, 0.3569], ["As", 0.125, 0.125, 0.3116], ["Sb", 0.375, 0.375, 0.3116], ["As", 0.125, 0.625, 0.3116], ["Sb", 0.375, 0.875, 0.3116], ["As", 0.625, 0.125, 0.3116], ["Sb", 0.875, 0.375, 0.3116], ["As", 0.625, 0.625, 0.3116], ["Sb", 0.875, 0.875, 0.3116], ["Ga", 0.0087, 0.0, 0.267], ["Ga", 0.2413, 0.25, 0.267], ["Ga", 0.0087, 0.5, 0.267], ["Ga", 0.2413, 0.75, 0.267], ["Ga", 0.5087, 0.0, 0.267], ["Ga", 0.7413, 0.25, 0.267], ["Ga", 0.5087, 0.5, 0.267], ["Ga", 0.7413, 0.75, 0.267], ["As", 0.125, 0.375, 0.2225], ["Sb", 0.375, 0.125, 0.2225], ["As", 0.125, 0.875, 0.2225], ["Sb", 0.375, 0.625, 0.2225], ["As", 0.625, 0.375, 0.2225], ["Sb", 0.875, 0.125, 0.2225], ["As", 0.625, 0.875, 0.2225], ["Sb", 0.875, 0.625, 0.2225], ["Ga", 0.0087, 0.25, 0.178], ["Ga", 0.2413, 0.0, 0.178], ["Ga", 0.0087, 0.75, 0.178], ["Ga", 0.2413, 0.5, 0.178], ["Ga", 0.5087, 0.25, 0.178], ["Ga", 0.7413, 0.0, 0.178], ["Ga", 0.5087, 0.75, 0.178], ["Ga", 0.7413, 0.5, 0.178], ["As", 0.125, 0.125, 0.1335], ["Sb", 0.375, 0.375, 0.1335], ["As", 0.125, 0.625, 0.1335], ["Sb", 0.375, 0.875, 0.1335], ["As", 0.625, 0.125, 0.1335], ["Sb", 0.875, 0.375, 0.1335], ["As", 0.625, 0.625, 0.1335], ["Sb", 0.875, 0.875, 0.1335], ["Ga", 0.0046, 0.0032, 0.0864], ["Ga", 0.2398, 0.2494, 0.0908], ["Ga", 0.9996, 0.5067, 0.0901], ["Ga", 0.2443, 0.7526, 0.0881], ["Ga", 0.5056, 0.0004, 0.0878], ["Ga", 0.7448, 0.2474, 0.087], ["Ga", 0.5091, 0.502, 0.0886], ["Ga", 0.7383, 0.7543, 0.088], ["As", 0.1104, 0.3683, 0.0502], ["Sb", 0.3761, 0.1362, 0.0441], ["As", 0.1363, 0.8866, 0.0437], ["Sb", 0.3765, 0.6254, 0.0424], ["As", 0.6337, 0.3849, 0.0442], ["Sb", 0.8644, 0.1192, 0.0366], ["As", 0.6166, 0.8718, 0.0418], ["Sb", 0.8742, 0.6338, 0.0425], ["Ga", 0.0178, 0.2437, 0.9995], ["Ga", 0.2318, 0.0326, 0.998], ["Ga", 0.0253, 0.7546, 0.0037], ["Ga", 0.2154, 0.5023, 0.0114], ["Ga", 0.5199, 0.2587, 0.0027], ["Ga", 0.6962, 0.0172, 0.9942], ["Ga", 0.5257, 0.7255, 0.9948], ["Ga", 0.7311, 0.522, 0.9973], ["O", 0.0711, 0.4037, 0.6312], ["O", 0.2156, 0.9895, 0.8688], ["O", 0.9206, 0.0589, 0.8968], ["O", 0.3965, 0.5219, 0.5019], ["La", 0.2337, 0.7658, 0.6042], ["La", 0.121, 0.1375, 0.9104], ["La", 0.7706, 0.3135, 0.5417], ["Zr", 0.7537, 0.211, 0.7433], ["O", 0.7779, 0.7998, 0.639], ["O", 0.1184, 0.6263, 0.9891], ["O", 0.3653, 0.307, 0.7708], ["O", 0.7284, 0.9464, 0.8534], ["O", 0.2305, 0.919, 0.6789], ["O", 0.0761, 0.5287, 0.8973], ["O", 0.9952, 0.6263, 0.6344], ["La", 0.3681, 0.2724, 0.6109], ["O", 0.1175, 0.1315, 0.9805], ["Zr", 0.0295, 0.6271, 0.7629], ["O", 0.5206, 0.6783, 0.6457], ["O", 0.7589, 0.7605, 0.903], ["O", 0.9672, 0.3144, 0.5619], ["Zr", 0.3196, 0.8941, 0.9038], ["O", 0.0697, 0.6981, 0.7068], ["O", 0.6309, 0.8104, 0.706], ["Zr", 0.5095, 0.2141, 0.5071], ["O", 0.526, 0.2469, 0.6603], ["O", 0.71, 0.9532, 0.942], ["O", 0.2507, 0.5934, 0.6506], ["Zr", 0.187, 0.6146, 0.9323], ["O", 0.3925, 0.6566, 0.719], ["O", 0.9044, 0.179, 0.7126], ["O", 0.3611, 0.8668, 0.4672], ["O", 0.5942, 0.653, 0.5565], ["O", 0.3248, 0.7704, 0.8554], ["Zr", 0.0524, 0.0068, 0.5983], ["O", 0.2899, 0.0183, 0.9458], ["O", 0.6701, 0.7457, 0.4844], ["La", 0.9716, 0.5205, 0.5753], ["Zr", 0.5436, 0.7077, 0.7559], ["O", 0.6911, 0.4184, 0.8354], ["O", 0.4625, 0.3153, 0.9545], ["O", 0.665, 0.1839, 0.867], ["O", 0.946, 0.3461, 0.8642], ["O", 0.1823, 0.674, 0.7822], ["Zr", 0.4374, 0.2561, 0.7166], ["Zr", 0.677, 0.6726, 0.6674], ["Zr", 0.7374, 0.6197, 0.5201], ["O", 0.6537, 0.7841, 0.7919], ["O", 0.4842, 0.9483, 0.8861], ["La", 0.5746, 0.9773, 0.7911], ["O", 0.7584, 0.2797, 0.6132], ["Zr", 0.235, 0.5586, 0.5245], ["O", 0.0801, 0.1105, 0.6455], ["Zr", 0.2378, 0.09, 0.682], ["O", 0.1475, 0.1358, 0.5645], ["O", 0.6417, 0.9837, 0.6331], ["O", 0.6016, 0.1369, 0.9798], ["Zr", 0.6421, 0.361, 0.6441], ["O", 0.9944, 0.3112, 0.95], ["O", 0.6353, 0.5871, 0.7223], ["O", 0.4466, 0.8515, 0.7635], ["Zr", 0.8488, 0.4444, 0.8214], ["La", 0.9834, 0.0109, 0.7478], ["La", 0.2692, 0.8156, 0.734], ["O", 0.1373, 0.2648, 0.8114], ["Zr", 0.7168, 0.938, 0.6858], ["O", 0.4582, 0.1365, 0.563], ["O", 0.1445, 0.9004, 0.5608], ["O", 0.729, 0.3333, 0.6973], ["O", 0.8399, 0.6554, 0.699], ["Zr", 0.4968, 0.5144, 0.5544], ["O", 0.888, 0.8589, 0.4627], ["O", 0.2075, 0.2133, 0.4899], ["Zr", 0.7616, 0.8903, 0.5849], ["La", 0.9376, 0.2664, 0.647], ["O", 0.8467, 0.572, 0.777], ["O", 0.0867, 0.9603, 0.4846], ["O", 0.721, 0.5124, 0.6545], ["O", 0.4653, 0.0538, 0.4892], ["O", 0.8877, 0.0053, 0.583], ["Zr", 0.9382, 0.4355, 0.9156], ["O", 0.3628, 0.0701, 0.6332], ["O", 0.4849, 0.8082, 0.9494], ["O", 0.8602, 0.3654, 0.4765], ["O", 0.5563, 0.6967, 0.875], ["O", 0.8379, 0.351, 0.767], ["O", 0.1579, 0.9419, 0.7791], ["O", 0.409, 0.2546, 0.8791], ["Zr", 0.8743, 0.8869, 0.9167], ["Zr", 0.1366, 0.4018, 0.8471], ["Zr", 0.3608, 0.3919, 0.9139], ["O", 0.2474, 0.3877, 0.5594], ["Zr", 0.9492, 0.7646, 0.6686], ["O", 0.1232, 0.6484, 0.5604], ["O", 0.8475, 0.5542, 0.8694], ["O", 0.6166, 0.9254, 0.5572], ["La", 0.0437, 0.3155, 0.7497], ["O", 0.5401, 0.3405, 0.5501], ["O", 0.3641, 0.0989, 0.7267], ["Zr", 0.4864, 0.0052, 0.5994], ["O", 0.2025, 0.7801, 0.9228], ["O", 0.4287, 0.4311, 0.7034], ["Zr", 0.6028, 0.8398, 0.9076], ["O", 0.0352, 0.4783, 0.8017], ["O", 0.2468, 0.4579, 0.9602], ["O", 0.2932, 0.2565, 0.6745], ["O", 0.8253, 0.7631, 0.5531], ["O", 0.4226, 0.316, 0.468], ["La", 0.2747, 0.1176, 0.7935], ["O", 0.668, 0.2204, 0.4875], ["O", 0.4686, 0.5996, 0.7968], ["O", 0.5873, 0.2421, 0.7545], ["O", 0.6229, 0.6156, 0.9729], ["O", 0.2788, 0.487, 0.8361], ["O", 0.6959, 0.0445, 0.731], ["Zr", 0.7926, 0.4938, 0.7201], ["O", 0.0919, 0.4528, 0.5057], ["La", 0.6628, 0.5409, 0.8996], ["O", 0.4884, 0.4537, 0.6181], ["O", 0.1996, 0.3156, 0.8955], ["O", 0.0442, 0.8585, 0.6295], ["O", 0.7783, 0.4963, 0.5621], ["La", 0.016, 0.7851, 0.5145], ["O", 0.9725, 0.77, 0.7875], ["Zr", 0.1262, 0.2908, 0.5372], ["O", 0.9106, 0.5994, 0.504], ["O", 0.1445, 0.4826, 0.7278], ["O", 0.4584, 0.1065, 0.8146], ["La", 0.8116, 0.7432, 0.8297], ["Zr", 0.095, 0.527, 0.6701], ["La", 0.3172, 0.5023, 0.7627], ["O", 0.1939, 0.6896, 0.4855], ["O", 0.9573, 0.8344, 0.8682], ["O", 0.8867, 0.9114, 0.6981], ["La", 0.2483, 0.0194, 0.515], ["O", 0.7964, 0.4668, 0.9489], ["O", 0.8395, 0.1176, 0.795], ["Zr", 0.4129, 0.5626, 0.6656], ["Zr", 0.4094, 0.6228, 0.8548], ["La", 0.1306, 0.8209, 0.8342], ["O", 0.1315, 0.1367, 0.7321], ["O", 0.9461, 0.4418, 0.6981], ["La", 0.5194, 0.1343, 0.9128], ["O", 0.6175, 0.5021, 0.4975], ["O", 0.9621, 0.83, 0.961], ["O", 0.3538, 0.6235, 0.566], ["O", 0.3883, 0.8871, 0.5733], ["Zr", 0.801, 0.0958, 0.8543], ["La", 0.5233, 0.3075, 0.8233], ["O", 0.3371, 0.5784, 0.9093], ["O", 0.4898, 0.4645, 0.8774], ["La", 0.5019, 0.8026, 0.5211]]}, "definitions": "The barrier for holes is the channel's valence edge less the insulator's, and that for electrons is the insulator's conduction edge less the channel's. By our own rule, the glass's valence edge passes over one filled level for every 20 anions, which in oxides usually puts it 0.2 to 0.7 eV under the highest, and with nitrogen can put it further. Its conduction edge passes over up to as many empty levels that are spread over fewer than ten atoms.", "run_times": ["r²SCAN and HSE06 on the channel's crystal in our DFT code (8 atoms): 91 s on 16 vCPUs (AMD EPYC).", "melt, quench and vibrations of the glass with PET-MAD, 6 runs (98 atoms): 708 to 824 s each on 4 vCPUs (Intel Xeon).", "r²SCAN relaxation of the glass in our DFT code, 6 runs (98 atoms): 171 to 575 s each on 16 vCPUs (AMD EPYC, Intel Xeon).", "levels of the glass in our DFT code, once with HSE06 and twice with dielectric-dependent PBE0, 6 runs (98 atoms): 228 to 655 s each on 16 vCPUs (AMD EPYC, Intel Xeon).", "melt and quench of the insulator on the channel with PET-MAD, 10 runs (240 atoms): 626 to 1,362 s each on 16 vCPUs (AMD EPYC, Intel Xeon).", "r²SCAN relaxation of the stack in our DFT code, 10 runs (240 atoms): 309 to 673 s each on 16 vCPUs (AMD EPYC, Intel Xeon)."]}